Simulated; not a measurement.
{"formula": "Hf4MoGe3", "space_group": "I4/mcm", "property": "orbital make-up of the electronic states", "method": {"name": "r²SCAN, with Löwdin's projections of the states", "program": "our DFT code", "known_error": "In our tests on 61 crystals, our DFT code and VASP agreed within 0.05 eV on a centre and 1 point on a share nine times in ten, but another choice of orbitals often changes a share by 10 to 60% of itself, and typically moves a centre by 0.1 eV, or by 0.3 for an early metal's d and 0.7 for a metal's p."}, "notes": ["Our DFT code projects the states on free atoms' orbitals, made orthogonal by Löwdin's method, and our own script averages over energy, so counts and shares are approximate.", "A shell's centre is the mean energy of the middle 80% of its filled states, over all its element's atoms, and its marks are the means around their 10% and 90% points. Its count includes its share of the bonds, so a formally empty shell has one too.", "Energies are from the Fermi level, and states are counted down to −17 eV. A shell may have gaps between its marks, so its centre is a mean and needn't be a level. Weight in a distant band can pull a mark far out, and the centre too.", "Densities of states are of both spins, and are converged to about 5%, except beside narrow peaks and in dips. Those at the Fermi level are averaged over about 0.1 eV, so beside a steep edge they take in its tail.", "The rest of the states lies in shells that aren't named, such as most elements' outer s, or in no orbital, as between the atoms. Most metals' empty p shells aren't projected on, so their neighbours' counts and shares take in part of that weight.", "These states are calculated without spin–orbit coupling, which would split Hf 5d."], "structure": {"cell": {"a": 10.418, "c": 5.271}, "sites": [["Hf", "16k", 0.0787, 0.22, 0], ["Mo", "4b", 0, 0.5, 0.25], ["Ge", "4a", 0, 0, 0.25], ["Ge", "8h", 0.1576, 0.6576, 0]], "relaxed_in": "r²SCAN", "starting_structure": "a calculated one from the Alexandria database"}, "values": {"filled_shells": {"Hf 5d": {"electrons_per_atom": 3.1, "centre_eV": -2.28, "lower_mark_eV": -6.8, "upper_mark_eV": -0.4}, "Mo 4d": {"electrons_per_atom": 5.2, "centre_eV": -2.35, "lower_mark_eV": -4.9, "upper_mark_eV": -0.7}, "Ge 4s": {"electrons_per_atom": 1.2, "centre_eV": -9.44, "lower_mark_eV": -11.2, "upper_mark_eV": -5.8}, "Ge 4p": {"electrons_per_atom": 3.0, "centre_eV": -3.54, "lower_mark_eV": -6.1, "upper_mark_eV": -1.7}}, "states_at_the_fermi_level_per_eV_per_atom": 0.34, "mean_states_per_eV_per_atom_in_ranges_from_the_fermi_level": {"−1.5 to 0 eV": 0.69, "−0.3 to 0 eV": 0.41, "0 to 0.3 eV": 0.4, "0 to 1.5 eV": 0.55}, "shares_at_the_fermi_level_percent": {"Hf 5d": 66, "Mo 4d": 20, "Ge 4p": 7, "Ge 4s": 1, "the rest": 5}, "states_at_the_fermi_level_per_eV_per_atom_of_its_element": {"Hf 5d": 0.45, "Mo 4d": 0.56, "Ge 4s": 0.009, "Ge 4p": 0.068}}, "ground_state": {"method": "r²SCAN", "program": "our DFT code", "energy_above_hull_meV_per_atom": 56, "magnetic_order": "none"}, "notes_on_the_results": {"notes": ["Within 1.5 eV of the Fermi level the density of states, per eV and atom and averaged over about 0.1 eV, is highest (0.95) at −1.05 eV. It stays above half of that from −1.73 to −0.23 eV, which reaches beyond those 1.5 eV. Within 1.5 eV of the Fermi level it is lowest (0.33) at −0.05 eV."]}, "run_times": {"this_property": ["Our DFT code, r²SCAN single point with density of states (16 atoms, 8×8×8 k-mesh, 14×14×14 k-mesh for the density of states): 1.8 min on 16 vCPUs (Intel Xeon)."]}}